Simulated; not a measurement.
{"formula": "Ba2Cu2P2Te2O13", "space_group": "C2/c", "property": "magnetic ground state among collinear orders", "method": {"name": "r²SCAN+U (U = 3 eV on Cu)", "program": "dft", "known_error": "It can choose the wrong order, or give one to a crystal that really has none, and on three antiferromagnets of divalent Cu in our tests, r²SCAN with a U made the strongest coupling 1.3 to 1.9 times the measured one. Its competing phases and elements may have used one too. Put on one zero, their energies agreed within 0.13 meV per atom in nine of ten, but about one magnetic run in fifty ended in another state."}, "notes": ["The moments are spins alone, and a site's is that within a sphere whose radius is about 0.4 of its atom's shortest bond.", "A label such as Cu1 counts that element's sites, in the structure's order.", "The values with spin–orbit coupling rest on a further run, with no atom moved and the spins started along c. All the others leave it out.", "In our tests on ten oxides and oxychlorides of divalent Cu, the gap in r²SCAN with a U missed measured ones by 0.4 eV on average, and was from 1.0 too narrow to 0.4 too wide."], "caution": "Some of these results are doubtful; see the notes after them.", "structure": {"cell": {"a": 17.677, "b": 7.352, "c": 9.201, "beta": 100.07}, "sites": [["Ba", "8f", 0.1438, 0.1304, 0.6072], ["Cu", "4c", 0.25, 0.25, 0], ["Cu", "4e", 0, 0.1919, 0.25], ["P", "8f", 0.1638, 0.334, 0.268], ["Te", "8f", 0.0587, 0.3453, 0.9291], ["O", "4e", 0, 0.7834, 0.25], ["O", "8f", -0.0001, 0.207, 0.4604], ["O", "8f", 0.1112, 0.1692, 0.2891], ["O", "8f", 0.1154, 0.4719, 0.163], ["O", "8f", 0.1411, 0.1866, 0.9297], ["O", "8f", 0.1966, 0.4157, 0.4177], ["O", "8f", 0.2315, 0.2585, 0.1996]], "relaxed_in": "r²SCAN+U (U = 3 eV on Cu)", "starting_structure": "a measured one from the Crystallography Open Database"}, "values": {"magnetic_order": "ferrimagnetic", "kind_of_order_is_decided_in_this_method": true, "net_moment_μB_per_formula_unit": 0.0, "site_moments_μB": {"Cu1": 0.73, "Cu2": -0.71, "O2": -0.05, "O3": -0.05, "O5": 0.06, "O7": 0.04}, "with_spin_orbit": {"sizes_of_spin_moments_μB": {"Cu": 0.72}}, "without_it_on_the_same_k_points": {"sizes_of_spin_moments_μB": {"Cu": 0.72}}, "list_of_orders": [{"order": "spins opposed in all of the Cu1–Cu2 pairs at 5.34 Å, all of the Cu2–Cu2 pairs at 5.40 Å and none of the Cu1–Cu2 pairs at 5.64 Å", "energy_meV_per_magnetic_atom": -6.4}, {"order": "the ground state's order (spins opposed in all of the Cu1–Cu2 pairs at 5.34 Å, none of the Cu2–Cu2 pairs at 5.40 Å and all of the Cu1–Cu2 pairs at 5.64 Å)", "energy_meV_per_magnetic_atom": -6.4}, {"order": "spins opposed in half of the Cu1–Cu2 pairs at 5.34 Å, half of the Cu2–Cu2 pairs at 5.40 Å and all of the Cu1–Cu2 pairs at 5.64 Å", "energy_meV_per_magnetic_atom": -3.7}, {"order": "parallel spins", "energy_meV_per_magnetic_atom": 0}]}, "ground_state": {"method": "r²SCAN+U", "program": "dft", "energy_above_hull_meV_per_atom": 0}, "notes_on_the_results": {"notes": ["By their coarse meshes of k-points, the list's energies can be several meV off.", "Its opposed Cu moments are equal, as in an antiferromagnet, and it counts as ferrimagnetic only because no symmetry relates their sites. Spins are opposed in all of the Cu1–Cu2 pairs at 5.34 Å and in none of the Cu2–Cu2 pairs at 5.40 Å.", "This is the lowest state found from 11 collinear starts. The list's distances and energies, per Cu, are from rougher runs with fewer k-points, on the structure relaxed from parallel spins. With the full k-points, and relaxed only where that promised a gain, this state lies 6.4 meV per Cu below parallel spins. Relaxing this order promised next to no gain, so its structure is the one to which the parallel start relaxed. The list leaves out further states, from −3.6 up.", "The electrons with a U may settle in several states, and this is the lowest that a search found in this cell."]}}